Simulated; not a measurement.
{"formula": "YCuAg", "space_group": "C2/m", "property": "electric field gradients and quadrupole couplings", "method": {"name": "r²SCAN", "program": "dft", "known_error": "In our tests on 74 crystals, 83 quadrupole couplings of various elements lay typically 10% from the measured ones, and within 25% four times in five, though small ones can be far off."}, "notes": ["The gradients are for atoms at rest. Vzz is the tensor's principal value of largest size. A coupling is the size of eQVzz/h, for the isotope's tabulated quadrupole moment Q (Stone, IAEA, INDC(NDS)-0833, 2021)."], "caution": "Some of these results are doubtful; see the notes after them.", "values": {"sites": {"Y": {"Vzz_1e21_V_per_m2": -1.86, "asymmetry": 0.99}, "Cu": {"Vzz_1e21_V_per_m2": 5.54, "asymmetry": 0.8, "Vzz_axis": "at 73° to its shortest bond (to Cu)", "isotope": "63Cu", "quadrupole_coupling_size_MHz": 29.4, "highest_NQR_line_MHz": 16.2}, "Ag": {"Vzz_1e21_V_per_m2": -4.78, "asymmetry": 0.38}}}, "structure": {"cell": {"a": 9.919, "b": 4.004, "c": 7.108, "beta": 123.43}, "sites": [["Y", "4i", 0.0579, 0, 0.3011], ["Cu", "4i", 0.3621, 0, 0.3339], ["Ag", "4i", 0.3225, 0, 0.9147]], "relaxed_in": "r²SCAN", "starting_structure": "a calculated one from the Alexandria database"}, "ground_state": {"method": "r²SCAN", "program": "dft", "energy_above_hull_meV_per_atom": 6, "magnetic_order": "none"}, "notes_on_the_results": {"notes": ["By Löwdin's projections, Cu's d orbitals hold 9.74 electrons, and dxy + dx²−y² − (dxz + dyz)/2 − dz² is +0.01, with z along the axis of Vzz. These counts move charge from anions to cations, so they compare only between sites with like neighbours, and to about 0.03 electron. A positive imbalance makes Vzz more positive, but uneven p orbitals, which aren't counted, often outweigh it.", "At Y and Ag, a coarser mesh of k-points may change the gradient by up to a quarter, or by 0.04 × 10²¹ V/m² where it is small.", "Where the asymmetry is near 1, Vzz's sign and axis say little."]}, "run_times": {"this_property": ["r²SCAN single point with electric field gradients, 2 runs (6 atoms): 17 s (1,600 k-points) and 31 s (3,360 k-points) on 16 vCPUs (AMD EPYC).", "r²SCAN single point (6 atoms, 720 k-points): 38 s on 4 vCPUs (AMD EPYC).", "Together these used 15 vCPU-minutes."]}}